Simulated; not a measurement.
{"formula": "C26H24Cl6N2O2Pt", "space_group": "P-1", "property": "band gap", "method": {"name": "HSE06, without phonons or spin–orbit coupling, but for the values that name the coupling", "program": "dft", "known_error": ""}, "notes": ["If this gap lies between the filled and the empty d levels of Pt, excitations within that shell can absorb light far below it.", "HSE06's band edges were sought on its k-mesh, at points where the ground state's bands lie at or near their edges, and where its own levels pointed to a narrower gap. So a place that symmetry doesn't fix is usually taken from those bands, and is only rough.", "The change that spin–orbit coupling makes to the gap is from HSE06 made self-consistent with it.", "Coordinates of k are in the reciprocal axes of the conventional cell."], "structure": {"cell": {"a": 7.064, "b": 9.326, "c": 10.74, "alpha": 77.29, "beta": 73.89, "gamma": 79.16}, "sites": [["N", "2i", 0.3544, 0.5149, 0.2707], ["H", "2i", 0.1087, 0.2699, 0.6836], ["H", "2i", 0.1282, 0.4781, 0.7838], ["H", "2i", 0.1414, 0.1697, 0.4829], ["H", "2i", 0.1848, 0.7326, 0.7631], ["H", "2i", 0.2487, 0.1937, 0.2371], ["H", "2i", 0.2859, 0.9655, 0.6273], ["H", "2i", 0.3919, 0.4228, 0.1062], ["H", "2i", 0.3349, 0.2608, 0.9409], ["H", "2i", 0.4153, 0.6055, 0.2071], ["H", "2i", 0.4132, 0.9853, 0.3824], ["H", "2i", 0.4273, 0.7781, 0.2778], ["H", "2i", 0.4606, 0.7967, 0.0281], ["Pt", "1a", 0, 0, 0], ["C", "2i", 0.1634, 0.3703, 0.6228], ["C", "2i", 0.1745, 0.4854, 0.6777], ["C", "2i", 0.2048, 0.2667, 0.4218], ["C", "2i", 0.2218, 0.3802, 0.4831], ["C", "2i", 0.2379, 0.7412, 0.6571], ["C", "2i", 0.2415, 0.6193, 0.599], ["C", "2i", 0.2635, 0.2792, 0.2864], ["C", "2i", 0.2968, 0.5095, 0.4031], ["C", "2i", 0.2954, 0.8722, 0.5801], ["C", "2i", 0.3069, 0.6325, 0.4595], ["C", "2i", 0.3406, 0.4061, 0.2125], ["C", "2i", 0.3646, 0.8835, 0.4433], ["C", "2i", 0.3723, 0.7653, 0.3836], ["O", "2i", 0.4607, 0.2924, 0.9364], ["Cl", "2i", 0.0093, 0.7443, 0.0186], ["Cl", "2i", 0.1076, 0.9578, 0.1931], ["Cl", "2i", 0.3314, 0.9826, 0.8797]], "relaxed_in": "r²SCAN+rVV10", "starting_structure": "a measured one from the Crystallography Open Database"}, "values": {"band_gap_eV": 2.83, "gap_type": "indirect", "valence_top_at": "near k = (0.5, 0.33, −0.17)", "conduction_bottom_at": "Γ", "least_direct_gap_eV": 2.88, "least_direct_gap_at": "near k = (0.32, 0, −0.19)", "band_gap_with_spin_orbit_eV": 2.88, "least_direct_gap_with_spin_orbit_eV": 2.93}, "ground_state": {"method": "r²SCAN+rVV10", "program": "dft", "energy_above_hull_meV_per_atom": 146, "band_gap_eV": 2.12, "band_gap_with_spin_orbit_eV": 2.16, "magnetic_order": "none"}, "run_times": {"this_property": ["HSE06 single point with band energies, 2 runs (61 atoms): 28 s (8 k-points, bands at 3 k-points) and 48 s (18 k-points, bands at 8 k-points) on 32 vCPUs (Intel Xeon).", "HSE06+SOC single point with band energies (61 atoms, 8 k-points, bands at 3 k-points): 2.6 min on 32 vCPUs (Intel Xeon).", "Together these used 2.1 vCPU-hours."]}}